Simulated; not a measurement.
{"formula": "RbC8", "space_group": "Fddd", "property": "relaxed structure and ground state", "method": {"name": "optB86b-vdW", "program": "VASP 6.6.1", "in_general": "The crystal is relaxed with density functional theory in VASP, a plane-wave PAW code, using optB86b-vdW, a nonlocal van der Waals functional, with spin. DFT starts from a learned potential's guess (PET-MAD or PET-OMat) where that lies near the starting structure, and from the starting structure too where the guess goes far. A few collinear magnetic orders are tried wherever a moment survives, and the relaxation keeps the starting symmetry unless such an order lowers it. All this is at 0 K, for perfectly ordered crystals, without zero-point energy, spin–orbit coupling or a Hubbard U. VASP gives the energies, forces and stresses, and our own optimiser moves the atoms and the cell, with the stress corrected for the finite cutoff."}, "structure": {"origin_choice": 2, "cell": {"a": 4.967, "b": 8.604, "c": 22.375}, "sites": [["Rb", "8a", 0.125, 0.125, 0.125], ["C", "32h", 0.125, 0.2917, 0], ["C", "32h", 0.125, 0.2917, 0.5013]], "relaxed_in": "optB86b-vdW", "starting_structure": "a calculated one from the Alexandria database", "before_relaxation": {"space_group": "Fddd", "origin_choice": 2, "cell": {"a": 4.96, "b": 8.593, "c": 22.802}, "sites": [["Rb", "8a", 0.125, 0.125, 0.125], ["C", "32h", 0.125, 0.2916, 0], ["C", "32h", 0.1249, 0.2917, 0.501]]}}, "values": {"volume_Å3_per_atom": 13.28, "density_g_per_cm3": 2.52, "formation_energy_eV_per_atom": -0.047, "band_gap_eV": 0.0, "magnetic_order": "none"}, "notes_on_the_results": {"notes": ["Relaxed RbC₈: space group Fddd, 18 atoms in the primitive cell, 13.28 Å³ per atom, 2.52 g/cm³", "Neighbours: Rb has 12 C (8 at 3.14 and 4 at 3.17 Å). C1 has 3 C at 1.43 Å and 2 Rb at 3.14 Å. C2 has 3 C (2 at 1.43 and 1 at 1.44 Å) and 1 Rb at 3.17 Å.", "Formation energy: −0.047 eV per atom, from bcc Rb (space group Im-3m) and graphite (space group P6_3/mmc).", "Magnetism: no moments survive from a start with parallel spins.", "Band gap (optB86b-vdW): none, so it is a metal. The density of states at the Fermi level, averaged over about 0.1 eV, is 0.20 per eV per atom."]}, "run_times": {"this_calculation": ["The learned potential PET-MAD, first guess at the structure, which DFT may not use (18 atoms): 13 s on 4 vCPUs (AMD EPYC).", "VASP, optB86b-vdW single point, 2 runs (18 atoms): 74 s (30 k-points, spin-polarised, light settings) and 2.1 min (225 k-points) on 32 vCPUs (AMD EPYC).", "The learned potential PET-OMat, finite-difference Hessian to precondition DFT's relaxation, 2 runs (18 atoms): 9 to 11 s each on 4 vCPUs (AMD EPYC).", "VASP, optB86b-vdW relaxation, 2 runs (18 atoms, 4 steps): 3.5 min (96 k-points) and 5.4 min (225 k-points) on 32 vCPUs (AMD EPYC).", "VASP, optB86b-vdW single point with band energies (18 atoms, 225 k-points, bands at 110 k-points): 6.4 min on 32 vCPUs (AMD EPYC).", "Together these used 10 vCPU-hours."]}}